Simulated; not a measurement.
{"formula": "Cu3Ag", "space_group": "R-3m", "property": "electric field gradients and quadrupole couplings", "method": {"name": "r²SCAN", "program": "dft", "known_error": "In our tests on 74 crystals, 83 quadrupole couplings of various elements lay typically 10% from the measured ones, and within 25% four times in five, though small ones can be far off."}, "caution": "Some of these results are doubtful; see the notes after them.", "values": {"sites": null}, "structure": {"cell": {"a": 2.669, "c": 50.88}, "sites": [["Cu", "3a", 0, 0, 0], ["Cu", "3b", 0, 0, 0.5], ["Cu", "6c", 0, 0, 0.1277], ["Cu", "6c", 0, 0, 0.2445], ["Ag", "6c", 0, 0, 0.3777]], "relaxed_in": "r²SCAN", "starting_structure": "a calculated one from the Open Quantum Materials Database"}, "ground_state": {"method": "r²SCAN", "program": "dft", "energy_above_hull_meV_per_atom": 116, "magnetic_order": "none"}, "notes_on_the_results": {"notes": ["The gradients are for atoms at rest. Vzz is the tensor's principal value of largest size, in 10²¹ V/m², and η its asymmetry. C_Q is the size of eQVzz/h, for ⁶³Cu, which has spin 3/2 and Q = −220 mb (Stone, IAEA, INDC(NDS)-0833, 2021). A site's number counts its element's sites in the structure's order. None is given as a value, since a gradient at Cu didn't settle.", "At Cu1, Vzz = −0.109 along c and η = 0, so ⁶³Cu has C_Q = 0.578 MHz and its NQR line at 0.289 MHz.", "The gradient at Cu2 didn't settle, since its Vzz of about −0.02 changes by 0.40 on a coarser mesh of k-points.", "The gradient at Cu3 didn't settle, since its Vzz of about −0.30 changes by 0.29 on a coarser mesh of k-points.", "The gradient at Cu4 didn't settle, since its Vzz of about −0.11 changes by 0.05 on a coarser mesh of k-points.", "By Löwdin's projections, Cu1's d orbitals hold 9.83 electrons, and dxy + dx²−y² − (dxz + dyz)/2 − dz² is −0.01, with z along the axis of Vzz. These counts move charge from anions to cations, so they compare only between sites with like neighbours, and to about 0.03 electron. A positive imbalance makes Vzz more positive, but uneven p orbitals, which aren't counted, often outweigh it.", "Vzz at other sites: Ag +1.50.", "At another element's site that isn't called unsure, a coarser mesh of k-points may change the gradient by up to a quarter, or by 0.04 × 10²¹ V/m² where it is small.", "The remaining notes are on the crystal's structure and ground state.", "Another structure of this formula, one from OQMD in space group P4/nmm, lies 58 meV per atom below the crystal."]}, "run_times": {"this_property": ["r²SCAN single point with electric field gradients (8 atoms, 4,096 k-points): 27 s on 16 vCPUs (Intel Xeon).", "r²SCAN single point with electric field gradients (8 atoms, 1,728 k-points): 37 s on 4 vCPUs (Intel Xeon).", "r²SCAN single point (8 atoms, 961 k-points): 45 s on 4 vCPUs (Intel Xeon).", "Together these used 13 vCPU-minutes."]}}